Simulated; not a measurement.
{"compound": "La(bipy)(hfac)3", "formula": "C25H11F18LaN2O6", "g_per_mol": 916.2, "ligands_with_charges_guessed_from_their_bond_lengths": {"bipy": "c1ccnc(c1)-c1ccccn1, bound by 2 N in the start", "hfac": "FC(F)(F)C(=O)C=C([O-])C(F)(F)F, bound by 2 O in the start"}, "crystal": "This packing is hypothetical. The start is the measured structure of Tb(bipy)(hfac)3 (at 113 K, Ya-Li Wang et al., 2013, doi:10.1021/ic400006n; COD 4335318), with its Tb replaced by La. A real crystal of the compound, if there is one, may pack or join in another way, which would probably make it less volatile. Some of its sites were disordered, and only one of each was kept. As it's used here, it's in P-1 and is made of molecules, with 4 C25H11F18LaN2O6 in a primitive cell.", "method": "Plane-wave PAW DFT in VASP 6.6.1, at 520 eV, without spin–orbit coupling. rev-vdW-DF2 relaxed the crystal, with its cell and in its starting symmetry unless a mode at Γ proved clearly unstable, and the free molecule. r²SCAN-D4, r²SCAN+rVV10 and, in all but the dearest crystals, PBE0-D4 are single points on those structures. The compound is taken to stay this crystal and to evaporate whole: melting, other crystal forms, the loss of a ligand and decomposition weren't calculated, so a value doesn't show that it can be sublimed. Each molecule is in a cube that keeps it over 9 Å from its images, with a dipole correction. The crystal's k-mesh is 2×1×1 for its energies, in a primitive cell of 12.0×15.7×17.6 Å, and repeats over at least 10.5 Å for its relaxation. PBE0's exact exchange is cut off at 7 Å in both phases. No larger or smaller molecule was tried in the vapour. Its vibrations weren't calculated, so it has no vapour pressure, and the crystal's stability is untested.", "known_errors": ["In a check against measurements, rev-vdW-DF2 met our marks for enthalpies and temperatures, but missed our mark for changes between like compounds. They're mostly halides, carbonyls, cyclopentadienyls and β-diketonates, with no amide or alkoxide. Some vibrations, single points and gases' shapes were redone after its first scores.", "On 69 measured crystals the enthalpy's mean error was 13% in rev-vdW-DF2, 13% in r²SCAN-D4, 19% in r²SCAN+rVV10 and 11% in PBE0-D4, with biases of +8%, +3%, +17% and +3%. Part of that is the measurements', as two of one compound differ by 13% on average, in the 39 that have several. In rev-vdW-DF2 the change between 92 like pairs was off by 14 kJ/mol (81% of its mean size), with the right sign in 40 of the 53 changes of 10 kJ/mol or more.", "On 29, the kelvins at which a measured pressure is reached were off by 8%, 12%, 8% and 12%, in that order of methods, and the pressures by a mean 1.0, 1.6, 1.0 and 1.7 powers of ten. For the 16 metal-organics, hypothetical packings included, log10 of the calculated pressure over the measured one averaged +1.2, +1.9, +0.1 and +2.4, and 9 M(acac)3's entropies of sublimation were 12 to 20% too high, which r²SCAN+rVV10's high enthalpies offset.", "Hypothetical packings were off by 24% in 25 enthalpies and 15% in 6 temperatures, in rev-vdW-DF2. The worst temperature, ZrBr4's, was off by -44%.", "A second DFT program, our DFT code, repeated 44 early crystals' static energies on the same structures. It differed by a mean 1.5% in r²SCAN+rVV10, but was always lower in rev-vdW-DF2: by 4 to 7% for compounds with carbon, and by up to 18% for halides.", "In small crystals, 680 eV (six tested) or finer grids (five) moved the static energies by 0.6% at most. Another 3 Å on the least vacuum and the mesh's least repeat (eleven) moved them by up to 0.3%, or 2% in SbI3. A larger cell for the vibrations moved six crystals' entropies by up to 1.6%, and their lowest optical modes by up to 7%, but in 39 whose first cell had forces of over 0.04 eV/Å it moved the entropy by up to 6%, and in 17 of those a low mode by 10 to 58%. ", "For a random 30 early molecules of over 35 atoms, a longer search of the gas's shapes, from another seed, gained at most 0.6 kJ/mol (0.3% of the static energy). "], "spin": {"net_unpaired_electrons": "0", "about": "No other spin of the crystal's own molecule was calculated."}, "sublimation": [{"change": "La(bipy)(hfac)3, crystal → La(bipy)(hfac)3, gas", "static_energy_kJ_per_mol": {"rev-vdW-DF2": 173.0, "r²SCAN-D4": 168.5, "r²SCAN+rVV10": 204.1, "PBE0-D4": 152.8, "range": "51.3 kJ/mol, 29% of their mean size"}, "enthalpy_at_298_K_kJ_per_mol_guessed_as_2RT_less": {"rev-vdW-DF2": 168.0, "r²SCAN-D4": 163.6, "r²SCAN+rVV10": 199.1, "PBE0-D4": 147.8, "range": "51.3 kJ/mol, 30% of their mean size"}}], "parts_of_the_first_static_energy_kJ_per_mol": {"parting_the_rigid_molecules_in_rev-vdW-DF2": 189.2, "their_relaxing_in_the_gas_in_rev-vdW-DF2": -16.3, "the_D4_term_of_r²SCAN-D4": 107.8, "the_D4_term_of_PBE0-D4": 178.1}, "in_rev-vdW-DF2": {"mean_bonds_Å": {"relaxed_crystal": {"La–O": 2.489, "La–N": 2.655}, "gas": {"La–O": 2.475, "La–N": 2.682}}, "crystal": {"density_g_per_cm3": 2.015, "short_contacts_between_molecules_Å": {"F···H": 2.34, "F···C": 3.05, "F···F": 2.75, "La···F": 4.26}, "space_group": "P-1", "hall_symbol": "-P 1", "cell_Å_and_degrees": [12.014, 15.674, 17.642, 77.898, 75.591, 71.51], "fractional_sites": "La 0.0288 0.2377 0.9799; La 0.5306 0.2635 0.4609; F 0.5567 0.1127 0.9037; F 0.4611 0.0276 0.8768; F 0.4468 0.1657 0.8127; F 0.2076 0.2460 0.2014; F 0.2719 0.0969 0.2154; F 0.3985 0.1786 0.1631; F 0.8725 0.4536 0.6916; F 0.9815 0.3138 0.6762; F 0.0613 0.4098 0.7025; F 0.5733 0.3334 0.8766; F 0.5600 0.4036 0.9757; F 0.6067 0.2544 0.9911; F 0.9674 0.0412 0.8029; F 0.8096 0.0050 0.8792; F 0.7969 0.1473 0.8267; F 0.7941 0.0907 0.2146; F 0.6525 0.1232 0.1463; F 0.7673 0.9832 0.1643; F 0.1229 0.2523 0.4532; F 0.0756 0.3973 0.4650; F 0.0745 0.3568 0.3531; F 0.3917 0.3834 0.1473; F 0.4969 0.4581 0.1783; F 0.5778 0.3153 0.1598; F 0.9456 0.0276 0.3515; F 0.9440 0.1654 0.2905; F 0.0529 0.1019 0.3812; F 0.7727 0.0904 0.6926; F 0.9126 0.1603 0.6397; F 0.7280 0.2397 0.6805; F 0.8676 0.3461 0.5028; F 0.8125 0.4708 0.4200; F 0.7885 0.4783 0.5460; F 0.4700 0.3483 0.7413; F 0.2974 0.4027 0.7035; F 0.3997 0.4954 0.7071; O 0.2424 0.1680 0.9244; O 0.1509 0.1908 0.0843; O 0.0063 0.3272 0.8475; O 0.8116 0.3022 0.9725; O 0.9829 0.1329 0.9120; O 0.9255 0.1357 0.0780; O 0.3197 0.3178 0.4452; O 0.5166 0.3265 0.3199; O 0.7368 0.1741 0.4030; O 0.6522 0.1963 0.5651; O 0.6480 0.3721 0.4543; O 0.4335 0.3630 0.5654; N 0.1213 0.3724 0.9747; N 0.9388 0.3440 0.0909; N 0.4014 0.1667 0.5690; N 0.4831 0.1273 0.4201; C 0.2660 0.4771 0.9819; C 0.8834 0.4052 0.2365; C 0.2834 0.4382 0.9142; C 0.8159 0.3558 0.2206; C 0.1745 0.4639 0.0454; C 0.9774 0.4249 0.1782; C 0.3577 0.1566 0.0213; C 0.8039 0.3499 0.8353; C 0.8386 0.0685 0.0058; C 0.2086 0.3865 0.9133; C 0.8473 0.3264 0.1470; C 0.1028 0.4109 0.0405; C 0.0036 0.3935 0.1053; C 0.3408 0.1504 0.9471; C 0.2602 0.1754 0.0848; C 0.9239 0.3506 0.8080; C 0.7574 0.3252 0.9152; C 0.9034 0.0909 0.9305; C 0.8535 0.0942 0.0733; C 0.4530 0.1147 0.8848; C 0.2858 0.1742 0.1666; C 0.9608 0.3825 0.7186; C 0.6234 0.3286 0.9391; C 0.8697 0.0692 0.8595; C 0.7674 0.0721 0.1509; C 0.2004 0.1234 0.6678; C 0.4043 0.0115 0.3595; C 0.2634 0.1685 0.6940; C 0.4972 0.0465 0.3148; C 0.2415 0.0978 0.5925; C 0.3519 0.0346 0.4350; C 0.3152 0.3463 0.3073; C 0.8575 0.1490 0.4997; C 0.5825 0.4266 0.5799; C 0.3631 0.1888 0.6425; C 0.5337 0.1042 0.3476; C 0.3431 0.1198 0.5443; C 0.3929 0.0931 0.4642; C 0.2665 0.3326 0.3885; C 0.4350 0.3459 0.2799; C 0.8366 0.1496 0.4248; C 0.7637 0.1726 0.5639; C 0.6607 0.4087 0.5081; C 0.4765 0.4002 0.6037; C 0.1329 0.3358 0.4146; C 0.4750 0.3752 0.1905; C 0.9464 0.1119 0.3612; C 0.7959 0.1662 0.6447; C 0.7827 0.4279 0.4941; C 0.4088 0.4126 0.6892; H 0.3230 0.5178 0.9850; H 0.8632 0.4286 0.2937; H 0.3535 0.4476 0.8632; H 0.7407 0.3394 0.2641; H 0.1595 0.4949 0.0982; H 0.0302 0.4639 0.1901; H 0.4481 0.1425 0.0311; H 0.7449 0.3694 0.7929; H 0.7722 0.0324 0.0120; H 0.2183 0.3549 0.8614; H 0.7980 0.2865 0.1320; H 0.1205 0.1075 0.7056; H 0.3733 0.9660 0.3361; H 0.2364 0.1881 0.7532; H 0.5404 0.0298 0.2556; H 0.1934 0.0619 0.5716; H 0.2801 0.0066 0.4708; H 0.2572 0.3609 0.2651; H 0.9492 0.1297 0.5084; H 0.6073 0.4581 0.6203; H 0.4149 0.2244 0.6604; H 0.6065 0.1333 0.3149"}, "gas": {"La(bipy)(hfac)3": {"search": "The learned potential OrbMol-v2 relaxed 16 shaken starts, with any groups turned, and no other isomer tried. DFT relaxed the shape that it has in the crystal's start, and the potential's lowest. The second ended lower, by 0.6 kJ/mol.", "ligand_atoms_at_bonding_distance": "La has 2 N and 6 O", "dipole_D": 10.63, "structure_Å": "La -0.120 0.053 0.134; F -2.153 -1.687 5.397; F -2.814 -2.762 3.601; F -0.701 -2.831 4.211; F -0.050 3.565 3.730; F -2.153 3.841 3.151; F -1.660 2.914 5.079; F 2.930 -4.731 -1.442; F 1.152 -4.828 -0.157; F 3.033 -4.009 0.630; F 2.744 -1.506 -4.776; F 2.916 0.569 -4.077; F 0.975 -0.204 -4.765; F -3.226 -3.088 -2.631; F -2.936 -2.070 -4.556; F -1.240 -3.064 -3.575; F -1.066 3.470 -3.368; F -2.735 2.573 -4.478; F -3.088 3.470 -2.506; O -1.204 -1.104 2.035; O -0.970 1.695 1.827; O 1.216 -2.006 0.026; O 1.184 -0.011 -1.974; O -1.506 -1.270 -1.418; O -1.376 1.548 -1.373; N 1.742 0.227 2.073; N 1.512 2.163 0.224; C 3.019 0.566 4.518; C 2.665 4.680 0.477; C 2.487 -0.673 4.170; C 1.984 4.334 -0.686; C 2.925 1.624 3.618; C 2.772 3.747 1.505; C -1.510 0.469 3.813; C 2.067 -2.228 -2.202; C -2.204 0.201 -3.174; C 1.853 -0.794 2.936; C 1.421 3.062 -0.767; C 2.288 1.425 2.386; C 2.186 2.485 1.352; C -1.487 -0.807 3.232; C -1.256 1.624 3.055; C 1.795 -2.654 -0.895; C 1.748 -0.932 -2.634; C -1.991 -1.045 -2.564; C -1.896 1.400 -2.519; C -1.804 -2.026 4.125; C -1.296 2.993 3.769; C 2.236 -4.072 -0.475; C 2.108 -0.528 -4.078; C -2.362 -2.323 -3.346; C -2.209 2.732 -3.234; H 3.508 0.711 5.483; H 3.114 5.669 0.587; H 2.547 -1.532 4.839; H 1.879 5.029 -1.519; H 3.341 2.595 3.881; H 3.310 4.006 2.415; H -1.763 0.568 4.865; H 2.563 -2.907 -2.888; H -2.637 0.236 -4.169; H 1.411 -1.741 2.616; H 0.867 2.748 -1.654"}}}, "run_times": ["r²SCAN single point on a molecule, to choose its spin, in VASP (63 atoms): 246 s on 16 vCPUs (AMD EPYC).", "rev-vdW-DF2 relaxation of a crystal and its cell in VASP, 2 runs (252 atoms): 6,399 to 10,906 s each on 32 vCPUs (AMD EPYC, Intel Xeon).", "single points on a crystal, up to r²SCAN+rVV10, in VASP (252 atoms): 3,727 s on 32 vCPUs (Intel Xeon).", "single points on a crystal, up to PBE0, in VASP (252 atoms): 13,413 s on 32 vCPUs (AMD EPYC).", "rev-vdW-DF2 single point on a molecule in its crystal's shape, in VASP, 2 runs (63 atoms): 371 to 419 s each on 16 vCPUs (AMD EPYC).", "a search of a molecule's shapes, with the learned potential OrbMol-v2 (63 atoms): 121 s on 8 vCPUs (Intel Xeon).", "rev-vdW-DF2 relaxation of a molecule in VASP, 2 runs (63 atoms): 9,616 to 12,006 s each on 16 vCPUs (AMD EPYC).", "single points on a molecule, up to r²SCAN+rVV10, in VASP (63 atoms): 1,478 s on 16 vCPUs (AMD EPYC).", "single points on a molecule, up to PBE0, in VASP (63 atoms): 3,388 s on 16 vCPUs (AMD EPYC)."]}